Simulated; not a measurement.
{"formula": "CuAg14Au", "space_group": "Amm2", "property": "orbital make-up of the electronic states", "method": {"name": "r²SCAN, with Löwdin's projections of the states", "program": "our DFT code", "known_error": "In our tests on 61 crystals, our DFT code and VASP agreed within 0.05 eV on a centre and 1 point on a share nine times in ten, but another choice of orbitals often changes a share by 10 to 60% of itself, and typically moves a centre by 0.1 eV, or by 0.3 for an early metal's d and 0.7 for a metal's p."}, "notes": ["Our DFT code projects the states on free atoms' orbitals, made orthogonal by Löwdin's method, and our own script averages over energy, so counts and shares are approximate.", "A shell's centre is the mean energy of the middle 80% of its filled states, over all its element's atoms, and its marks are the means around their 10% and 90% points. Its count includes its share of the bonds, so a formally empty shell has one too.", "Energies are from the Fermi level, and states are counted down to −12 eV. A shell may have gaps between its marks, so its centre is a mean and needn't be a level. Weight in a distant band can pull a mark far out, and the centre too.", "Densities of states are of both spins, and are converged to about 5%, except beside narrow peaks and in dips. Those at the Fermi level are averaged over about 0.1 eV, so beside a steep edge they take in its tail.", "These states are calculated without spin–orbit coupling, which would split Au 5d."], "caution": "Some of these results are doubtful; see the notes after them.", "values": {"filled_shells": {"Cu 3d": {"electrons_per_atom": 9.8, "centre_eV": -2.25, "lower_mark_eV": -3.5, "upper_mark_eV": -1.9}, "Ag 4d": {"electrons_per_atom": 9.9, "centre_eV": -4.75, "lower_mark_eV": -6.2, "upper_mark_eV": -3.3}, "Au 5d": {"electrons_per_atom": 9.8, "centre_eV": -4.36, "lower_mark_eV": -6.1, "upper_mark_eV": -2.8}}, "states_at_the_fermi_level_per_eV_per_atom": 0.23, "mean_states_per_eV_per_atom_in_ranges_from_the_fermi_level": {"−1.5 to 0 eV": 0.25, "−0.3 to 0 eV": 0.26, "0 to 0.3 eV": 0.21, "0 to 1.5 eV": 0.25}, "shares_at_the_fermi_level_percent": {"Ag 4d": 13, "Cu 3d": 2, "Au 5d": 2, "the rest": 84}, "states_at_the_fermi_level_per_eV_per_atom_of_its_element": {"Cu 3d": 0.074, "Ag 4d": 0.033, "Au 5d": 0.062}}, "structure": {"cell": {"a": 9.454, "b": 5.749, "c": 9.991}, "sites": [["Cu", "2a", 0, 0, 0], ["Ag", "2b", 0.5, 0, 0.168], ["Ag", "2b", 0.5, 0, 0.6686], ["Ag", "4c", 0.2468, 0, 0.8362], ["Ag", "4c", 0.2516, 0, 0.3344], ["Ag", "4d", 0, 0.2496, 0.2516], ["Ag", "4e", 0.5, 0.2492, 0.9192], ["Ag", "8f", 0.2454, 0.2471, 0.0839], ["Au", "2a", 0, 0, 0.5002]], "relaxed_in": "r²SCAN", "starting_structure": "a calculated one from the Alexandria database"}, "ground_state": {"method": "r²SCAN", "program": "our DFT code", "energy_above_hull_meV_per_atom": 28, "magnetic_order": "none"}, "notes_on_the_results": {"notes": ["Within 1.5 eV of the Fermi level the density of states, per eV and atom and averaged over about 0.1 eV, is highest (0.32) at +0.35 eV. Within 1.5 eV of the Fermi level it is lowest (0.18) at +0.10 eV.", "The rest of the states lies in shells that aren't named, such as most elements' outer s, or in no orbital, as between the atoms. At the Fermi level it is so large that the named shells are a poor description. Most metals' empty p shells aren't projected on, so their neighbours' counts and shares take in part of that weight."]}, "run_times": {"this_property": ["Our DFT code, r²SCAN single point with density of states (16 atoms, 196 k-points, 1,183-point k-mesh for the density of states): 3.8 min on 16 vCPUs (Intel Xeon)."]}}